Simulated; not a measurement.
{"formula": "Ti4Co2Ni3", "space_group": "C2/m", "property": "electric field gradients and quadrupole couplings", "method": {"name": "r²SCAN", "program": "our DFT code", "known_error": "In our tests on 74 crystals, none a known magnet or with a U, 83 quadrupole couplings lay typically 10% from the measured ones, but small ones can be far off, and in four salts with nearly degenerate d orbitals Fe's Mössbauer splittings were mostly 1.6 to 3 times too large."}, "notes": ["The gradients are for atoms at rest. Vzz is the tensor's principal value of largest size. A coupling is the size of eQVzz/h, for the isotope's tabulated quadrupole moment Q (Stone, IAEA, INDC(NDS)-0833, 2021). A site's number counts its element's sites in the structure's order.", "The gradients are those of the magnetic state, whose order, uneven filling of the orbitals or slight distortion can give a site a gradient or an asymmetry that the structure's symmetry forbids. Where it makes a site's atoms differ, the largest is given. An NQR line leaves out the hyperfine field of that order, which would split it.", "The remaining notes are on the crystal's structure and ground state.", "r²SCAN puts the magnetic metals Cr, Fe and Co too low in energy beside many of their compounds, so one that has been made can seem unstable, most of all where that element is among its competing phases.", "r²SCAN can give a metal moments that are too large, or that the real one lacks, and can choose the wrong order."], "caution": "Some of these results are doubtful; see the notes after them.", "values": {"sites": {"Ti1": {"Vzz_1e21_V_per_m2": 1.98, "asymmetry": 0.46, "isotope": "49Ti", "quadrupole_coupling_size_MHz": 11.8, "highest_NQR_line_MHz": 2.48}, "Ti2": {"Vzz_1e21_V_per_m2": -0.9, "asymmetry": 0.79, "isotope": "49Ti", "quadrupole_coupling_size_MHz": 5.36, "highest_NQR_line_MHz": 1.07}, "Co": {"Vzz_1e21_V_per_m2": -1.72, "asymmetry": 0.3, "Vzz_axis": "at 83° to its shortest bond (to Ti)", "isotope": "59Co", "quadrupole_coupling_size_MHz": 17.5, "highest_NQR_line_MHz": 3.71}, "Ni1": {"Vzz_1e21_V_per_m2": -0.94, "asymmetry": 0.64, "isotope": "61Ni", "quadrupole_coupling_size_MHz": 3.69, "highest_NQR_line_MHz": 1.97}, "Ni2": {"Vzz_1e21_V_per_m2": -0.77, "asymmetry": 0.73, "isotope": "61Ni", "quadrupole_coupling_size_MHz": 3.01, "highest_NQR_line_MHz": 1.63}}}, "structure": {"cell": {"a": 7.759, "b": 3.937, "c": 7.752, "beta": 100}, "sites": [["Ti", "4i", 0.034, 0, 0.3377], ["Ti", "4i", 0.3421, 0, 0.1143], ["Co", "4i", 0.3111, 0, 0.7777], ["Ni", "2a", 0, 0, 0], ["Ni", "4i", 0.3392, 0, 0.4534]], "relaxed_in": "r²SCAN", "starting_structure": "a calculated one from the Alexandria database"}, "ground_state": {"method": "r²SCAN", "program": "our DFT code", "energy_above_hull_meV_per_atom": 120, "magnetic_order": "ferrimagnetic"}, "notes_on_the_results": {"notes": ["By Löwdin's projections, Co's d orbitals hold 7.81 electrons, and dxy + dx²−y² − (dxz + dyz)/2 − dz² is +0.01, with z along the axis of Vzz. These counts move charge from anions to cations, so they compare only between sites with like neighbours, and to about 0.03 electron. A positive imbalance makes Vzz more positive, but uneven p orbitals, which aren't counted, often outweigh it.", "The gradient at Ni1 and Ni2 is less sure than the known error says. In our repeats of gradients over 0.3 × 10²¹ V/m² that passed our other checks, our DFT code's and VASP's sizes differed by over a quarter at 17 of 48 sites of Ni and 12 of 44 of Ir, against 4% of all others.", "At Ti1, Ti2, Ni1 and Ni2, a coarser mesh of k-points may change the gradient by up to a quarter, or by 0.04 × 10²¹ V/m² where it is small."]}, "run_times": {"this_property": ["Our DFT code, r²SCAN single point with electric field gradients, 2 runs (9 atoms, spin-polarised): 73 s (1,536 k-points) and 4.2 min (3,780 k-points) on 16 vCPUs (AMD EPYC).", "Our DFT code, r²SCAN single point (9 atoms, 784 k-points, spin-polarised): 82 s on 16 vCPUs (AMD EPYC).", "Together these used 1.8 vCPU-hours."]}}